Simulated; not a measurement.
{"formula": "CaMgZnIn", "space_group": "F-43m", "property": "orbital make-up of the electronic states", "method": {"name": "r²SCAN, with Löwdin's projections of the states", "program": "our DFT code", "known_error": "In our tests on 61 crystals, our DFT code and VASP agreed within 0.05 eV on a centre and 1 point on a share nine times in ten, but another choice of orbitals often changes a share by 10 to 60% of itself, and typically moves a centre by 0.1 eV, or by 0.3 for an early metal's d and 0.7 for a metal's p."}, "notes": ["Our DFT code projects the states on free atoms' orbitals, made orthogonal by Löwdin's method, and our own script averages over energy, so counts and shares are approximate.", "A shell's centre is the mean energy of the middle 80% of its filled states, over all its element's atoms, and its marks are the means around their 10% and 90% points. Its count includes its share of the bonds, so a formally empty shell has one too.", "In our tests against measurement (in arXiv:1505.05245 and arXiv:2007.11150), r²SCAN put the d states of Zn and Cd 1.6 to 3.2 eV too high.", "Energies are from the Fermi level, and states are counted down to −17 eV. A shell may have gaps between its marks, so its centre is a mean and needn't be a level. Weight in a distant band can pull a mark far out, and the centre too.", "Densities of states are of both spins, and are converged to about 5%, except beside narrow peaks and in dips. Those at the Fermi level are averaged over about 0.1 eV, so beside a steep edge they take in its tail.", "The rest of the states lies in shells that aren't named, such as most elements' outer s, or in no orbital, as between the atoms. Most metals' empty p shells aren't projected on, so their neighbours' counts and shares take in part of that weight.", "The empty d shell of Ca is projected on for the shares, and not for the counts.", "The d shell of Ca is wide enough to take in part of the neighbours' states, so its weight at the Fermi level can be too high.", "These states are calculated without spin–orbit coupling, which would split In 5p."], "values": {"filled_shells": {"Zn 3d": {"electrons_per_atom": 10.0, "centre_eV": -7.42, "lower_mark_eV": -7.5, "upper_mark_eV": -7.4}, "In 5s": {"electrons_per_atom": 1.6, "centre_eV": -5.65, "lower_mark_eV": -7.4, "upper_mark_eV": -2.9}, "In 5p": {"electrons_per_atom": 3.6, "centre_eV": -2.01, "lower_mark_eV": -4.7, "upper_mark_eV": -0.6}}, "states_at_the_fermi_level_per_eV_per_atom": 0.26, "mean_states_per_eV_per_atom_in_ranges_from_the_fermi_level": {"−1.5 to 0 eV": 0.44, "−0.3 to 0 eV": 0.26, "0 to 0.3 eV": 0.35, "0 to 1.5 eV": 0.34}, "shares_at_the_fermi_level_percent": {"In 5p": 37, "Ca 3d": 25, "In 5s": 2, "the rest": 36}, "states_at_the_fermi_level_per_eV_per_atom_of_its_element": {"Ca 3d": 0.26, "Zn 3d": 0.004, "In 5s": 0.019, "In 5p": 0.39}}, "structure": {"cell": {"a": 7.132}, "sites": [["Ca", "4a", 0, 0, 0], ["Mg", "4b", 0.5, 0.5, 0.5], ["Zn", "4c", 0.25, 0.25, 0.25], ["In", "4d", 0.75, 0.75, 0.75]], "relaxed_in": "r²SCAN", "starting_structure": "a calculated one from the Alexandria database"}, "ground_state": {"method": "r²SCAN", "program": "our DFT code", "energy_above_hull_meV_per_atom": 80, "magnetic_order": "none"}, "notes_on_the_results": {"notes": ["Within 1.5 eV of the Fermi level the density of states, per eV and atom and averaged over about 0.1 eV, is highest (0.55) at −0.75 eV. It stays above half of that from −2.33 to −0.23 eV, which reaches beyond those 1.5 eV. Within 1.5 eV of the Fermi level it is lowest (0.15) at +0.85 eV."]}, "run_times": {"this_property": ["Our DFT code, r²SCAN single point with density of states, 2 runs (4 atoms, 9×9×9 k-mesh, 16×16×16 k-mesh for the density of states): 24 to 25 s each on 4 vCPUs (AMD EPYC).", "Of these, the runs added for the analysis of the shells (methods run: r²SCAN) used 96 vCPU-seconds.", "Of these, the runs added for the analysis of the Fermi level (methods run: r²SCAN) used 1.7 vCPU-minutes.", "A calculation may also rest on runs that weren't added for it."]}}